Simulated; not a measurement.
{"material": "amorphous La₀.₈Sm₀.₂O₁.₅ on 4H-SiC", "family": "amorphous insulators on GaN and silicon carbide", "design": {"channel": "4H-SiC", "host": "La", "guest": "Sm", "share": 0.2, "nitrogen": 0}, "what": "one periodic stack of partly crystallised La₀.₈Sm₀.₂O₁.₅ and 4H-SiC(0001), with two interfaces", "formula": "La27Sm7C120H24O63Si120", "method": "Quenched from the melt with the learned potential PET-MAD, and partly relaxed in r²SCAN (our DFT code) with the channel's inner planes held. The barriers use this stack's line-up, HSE06 edges for the channel, and dielectric-dependent PBE0 edges for the vibrating glass. The channel is two mirrored halves, whose backs are capped with hydrogen and face each other across a gap.", "check_against_measurements": {"summary": "Barriers for holes were compared with 18 photoemission values from three groups, mostly of simple oxides on GaN. A change of insulator within one group's values was 0.63 eV off, against 1.03 eV for predicting no change, but among the metal oxides alone it was hardly better than predicting no change. Barriers for electrons failed the same check (1.6 eV off, no better than no change), and oxynitrides, the interface's own dipole and the other properties are unchecked.", "properties": {"barrier for holes": {"bar": "missed, with an error in a change of 0.63 eV, where 0.5 was allowed and predicting no change gives 1.03", "least_change_taken_as_resolved": "0.65 eV"}}, "failed": {"barrier for electrons": "an error in a change of 1.63 eV, against a bar of 0.50 and 1.60 for predicting no change"}}, "known_limit": "Against 12 measured cases on GaN and SiC, ten of this method's conduction edges were within about 0.8 eV, as often high as low. MgO's was about 3 eV too low, and that of an oxide of Al and Ti 1.5 eV too high. So a change in the barrier for electrons between insulators was no better than predicting none. Where our DFT code holds a lanthanide's 4f shell in the core, it uses pslibrary's PAW files with an added f projector. That projector was set by agreement with VASP, so a repeat in VASP isn't wholly independent.", "caveats": ["The learned potential treated Sm as Y. DFT has Sm with its 4f shell in the core, so the edges leave out any 4f levels.", "By our own rule, a cell is partly crystallised if its cations' strongest Bragg peak is over half a perfect crystal's. Glassy ones have 0.15 to 0.4 of it, and some lie between.", "The hybrid's gaps of these glasses can miss those of real films by about 2 eV either way. Silica's is 9.9 eV against a measured 8.9 (Afanas'ev and Stesmans, 2000), and MgO's barriers on GaN are 2.3 eV for holes and 0.1 for electrons, against a measured 1.2 and 2.8 (Supardan and colleagues, 2019)."], "caution": "Some of these results are doubtful; see the notes after them.", "quench_ps": 13.8, "partly_crystallised": true, "strongest_bragg_peak_of_the_cations": 0.685, "barriers_ev": {"electrons": -0.501, "holes": 2.633}, "r2scan_gap_at_one_k_point_ev": 1.302, "largest_force_left_ev_angstrom": 0.271, "structure_from_learned_potential": {"lattice_angstrom": [[9.228, 5.328, 0.0], [-9.228, 5.328, 0.0], [0.0, 0.0, 46.194]], "sites_fractional": [["Si", 0.989, 0.4918, 0.5926], ["Si", 0.1576, 0.8278, 0.5939], ["Si", 0.9988, 0.0018, 0.5927], ["Si", 0.1678, 0.3367, 0.5941], ["Si", 0.3291, 0.6671, 0.5946], ["Si", 0.3304, 0.1701, 0.5934], ["Si", 0.4992, 0.507, 0.5924], ["Si", 0.671, 0.8333, 0.5941], ["Si", 0.4979, 0.0003, 0.5956], ["Si", 0.6581, 0.3362, 0.5932], ["Si", 0.8279, 0.6595, 0.5916], ["Si", 0.8341, 0.1651, 0.594], ["C", 0.1606, 0.6633, 0.5804], ["C", 0.3294, 0.9984, 0.5814], ["C", 0.165, 0.1687, 0.5797], ["C", 0.3305, 0.5029, 0.5798], ["C", 0.5001, 0.834, 0.5816], ["C", 0.4945, 0.3356, 0.579], ["C", 0.6666, 0.6684, 0.5786], ["C", 0.8323, 0.0004, 0.5794], ["C", 0.6649, 0.1677, 0.5816], ["C", 0.8272, 0.495, 0.5782], ["C", 0.996, 0.8323, 0.5797], ["C", 0.999, 0.3308, 0.5798], ["Si", 0.1657, 0.6661, 0.5392], ["Si", 0.3327, 0.9995, 0.5395], ["Si", 0.1665, 0.1674, 0.5388], ["Si", 0.3325, 0.5005, 0.5389], ["Si", 0.5001, 0.8335, 0.5397], ["Si", 0.499, 0.3338, 0.5386], ["Si", 0.6666, 0.6672, 0.5383], ["Si", 0.833, 0.0, 0.5387], ["Si", 0.6663, 0.1667, 0.5396], ["Si", 0.8321, 0.4988, 0.5381], ["Si", 0.9995, 0.8333, 0.5388], ["Si", 0.9999, 0.3326, 0.5389], ["C", 0.1667, 0.5, 0.5252], ["C", 0.3333, 0.8333, 0.5252], ["C", 0.1667, 1.0, 0.5252], ["C", 0.3333, 0.3333, 0.5252], ["C", 0.5, 0.6667, 0.5252], ["C", 0.5, 0.1667, 0.5252], ["C", 0.6667, 0.5, 0.5252], ["C", 0.8333, 0.8333, 0.5252], ["C", 0.6667, 1.0, 0.5252], ["C", 0.8333, 0.3333, 0.5252], ["C", 0.0, 0.6667, 0.5252], ["C", 0.0, 0.1667, 0.5252], ["Si", 0.1667, 0.5, 0.4842], ["Si", 0.3333, 0.8333, 0.4842], ["Si", 0.1667, 1.0, 0.4842], ["Si", 0.3333, 0.3333, 0.4842], ["Si", 0.5, 0.6667, 0.4842], ["Si", 0.5, 0.1667, 0.4842], ["Si", 0.6667, 0.5, 0.4842], ["Si", 0.8333, 0.8333, 0.4842], ["Si", 0.6667, 1.0, 0.4842], ["Si", 0.8333, 0.3333, 0.4842], ["Si", 0.0, 0.6667, 0.4842], ["Si", 0.0, 0.1667, 0.4842], ["C", 0.1667, 0.6667, 0.4706], ["C", 0.3333, 0.0, 0.4706], ["C", 0.1667, 0.1667, 0.4706], ["C", 0.3333, 0.5, 0.4706], ["C", 0.5, 0.8333, 0.4706], ["C", 0.5, 0.3333, 0.4706], ["C", 0.6667, 0.6667, 0.4706], ["C", 0.8333, 0.0, 0.4706], ["C", 0.6667, 0.1667, 0.4706], ["C", 0.8333, 0.5, 0.4706], ["C", 0.0, 0.8333, 0.4706], ["C", 0.0, 0.3333, 0.4706], ["Si", 0.1667, 0.6667, 0.4297], ["Si", 0.3333, 0.0, 0.4297], ["Si", 0.1667, 0.1667, 0.4297], ["Si", 0.3333, 0.5, 0.4297], ["Si", 0.5, 0.8333, 0.4297], ["Si", 0.5, 0.3333, 0.4297], ["Si", 0.6667, 0.6667, 0.4297], ["Si", 0.8333, 0.0, 0.4297], ["Si", 0.6667, 0.1667, 0.4297], ["Si", 0.8333, 0.5, 0.4297], ["Si", 0.0, 0.8333, 0.4297], ["Si", 0.0, 0.3333, 0.4297], ["C", 1.0, 0.5, 0.4162], ["C", 0.1667, 0.8333, 0.4162], ["C", 0.0, 0.0, 0.4162], ["C", 0.1667, 0.3333, 0.4162], ["C", 0.3333, 0.6667, 0.4162], ["C", 0.3333, 0.1667, 0.4162], ["C", 0.5, 0.5, 0.4162], ["C", 0.6667, 0.8333, 0.4162], ["C", 0.5, 1.0, 0.4162], ["C", 0.6667, 0.3333, 0.4162], ["C", 0.8333, 0.6667, 0.4162], ["C", 0.8333, 0.1667, 0.4162], ["Si", 1.0, 0.5, 0.3752], ["Si", 0.1667, 0.8333, 0.3752], ["Si", 0.0, 0.0, 0.3752], ["Si", 0.1667, 0.3333, 0.3752], ["Si", 0.3333, 0.6667, 0.3752], ["Si", 0.3333, 0.1667, 0.3752], ["Si", 0.5, 0.5, 0.3752], ["Si", 0.6667, 0.8333, 0.3752], ["Si", 0.5, 1.0, 0.3752], ["Si", 0.6667, 0.3333, 0.3752], ["Si", 0.8333, 0.6667, 0.3752], ["Si", 0.8333, 0.1667, 0.3752], ["C", 0.1667, 0.6667, 0.3616], ["C", 0.3333, 0.0, 0.3616], ["C", 0.1667, 0.1667, 0.3616], ["C", 0.3333, 0.5, 0.3616], ["C", 0.5, 0.8333, 0.3616], ["C", 0.5, 0.3333, 0.3616], ["C", 0.6667, 0.6667, 0.3616], ["C", 0.8333, 0.0, 0.3616], ["C", 0.6667, 0.1667, 0.3616], ["C", 0.8333, 0.5, 0.3616], ["C", 0.0, 0.8333, 0.3616], ["C", 0.0, 0.3333, 0.3616], ["H", 0.1667, 0.6667, 0.3384], ["H", 0.3333, 0.0, 0.3384], ["H", 0.1667, 0.1667, 0.3384], ["H", 0.3333, 0.5, 0.3384], ["H", 0.5, 0.8333, 0.3384], ["H", 0.5, 0.3333, 0.3384], ["H", 0.6667, 0.6667, 0.3384], ["H", 0.8333, 0.0, 0.3384], ["H", 0.6667, 0.1667, 0.3384], ["H", 0.8333, 0.5, 0.3384], ["H", 0.0, 0.8333, 0.3384], ["H", 0.0, 0.3333, 0.3384], ["Si", 0.0032, 0.5018, 0.0005], ["Si", 0.1661, 0.8319, 0.9994], ["Si", 0.0076, 0.006, 0.9999], ["Si", 0.1705, 0.336, 0.9996], ["Si", 0.3335, 0.6655, 0.999], ["Si", 0.3408, 0.1762, 0.0], ["Si", 0.506, 0.5052, 0.001], ["Si", 0.6615, 0.8336, 0.0006], ["Si", 0.5001, 0.0043, 0.9999], ["Si", 0.6728, 0.3421, 0.0004], ["Si", 0.8341, 0.6753, 1.0], ["Si", 0.8316, 0.1646, 0.9988], ["C", 0.1686, 0.6677, 0.0135], ["C", 0.3325, 0.0028, 0.0128], ["C", 0.1715, 0.1716, 0.0137], ["C", 0.3354, 0.5013, 0.0136], ["C", 0.4973, 0.8356, 0.0137], ["C", 0.5054, 0.3384, 0.0145], ["C", 0.6687, 0.6719, 0.0145], ["C", 0.8347, 0.0003, 0.0127], ["C", 0.6688, 0.1703, 0.0131], ["C", 0.8388, 0.5083, 0.0135], ["C", 0.003, 0.8375, 0.0136], ["C", 0.0002, 0.3324, 0.0128], ["Si", 0.1672, 0.667, 0.0544], ["Si", 0.3329, 0.0003, 0.0541], ["Si", 0.1676, 0.1676, 0.0545], ["Si", 0.3334, 0.5001, 0.0544], ["Si", 0.4991, 0.8335, 0.0544], ["Si", 0.5007, 0.3339, 0.0548], ["Si", 0.6671, 0.6676, 0.0549], ["Si", 0.8336, 0.0001, 0.0541], ["Si", 0.6671, 0.1671, 0.0542], ["Si", 0.8343, 0.5017, 0.0544], ["Si", 0.0005, 0.834, 0.0544], ["Si", 0.9999, 0.3329, 0.0541], ["C", 0.1667, 0.5, 0.068], ["C", 0.3333, 0.8333, 0.068], ["C", 0.1667, 1.0, 0.068], ["C", 0.3333, 0.3333, 0.068], ["C", 0.5, 0.6667, 0.068], ["C", 0.5, 0.1667, 0.068], ["C", 0.6667, 0.5, 0.068], ["C", 0.8333, 0.8333, 0.068], ["C", 0.6667, 1.0, 0.068], ["C", 0.8333, 0.3333, 0.068], ["C", 0.0, 0.6667, 0.068], ["C", 0.0, 0.1667, 0.068], ["Si", 0.1667, 0.5, 0.109], ["Si", 0.3333, 0.8333, 0.109], ["Si", 0.1667, 1.0, 0.109], ["Si", 0.3333, 0.3333, 0.109], ["Si", 0.5, 0.6667, 0.109], ["Si", 0.5, 0.1667, 0.109], ["Si", 0.6667, 0.5, 0.109], ["Si", 0.8333, 0.8333, 0.109], ["Si", 0.6667, 1.0, 0.109], ["Si", 0.8333, 0.3333, 0.109], ["Si", 0.0, 0.6667, 0.109], ["Si", 0.0, 0.1667, 0.109], ["C", 0.1667, 0.6667, 0.1227], ["C", 0.3333, 0.0, 0.1227], ["C", 0.1667, 0.1667, 0.1227], ["C", 0.3333, 0.5, 0.1227], ["C", 0.5, 0.8333, 0.1227], ["C", 0.5, 0.3333, 0.1227], ["C", 0.6667, 0.6667, 0.1227], ["C", 0.8333, 0.0, 0.1227], ["C", 0.6667, 0.1667, 0.1227], ["C", 0.8333, 0.5, 0.1227], ["C", 0.0, 0.8333, 0.1227], ["C", 0.0, 0.3333, 0.1227], ["Si", 0.1667, 0.6667, 0.1635], ["Si", 0.3333, 0.0, 0.1635], ["Si", 0.1667, 0.1667, 0.1635], ["Si", 0.3333, 0.5, 0.1635], ["Si", 0.5, 0.8333, 0.1635], ["Si", 0.5, 0.3333, 0.1635], ["Si", 0.6667, 0.6667, 0.1635], ["Si", 0.8333, 0.0, 0.1635], ["Si", 0.6667, 0.1667, 0.1635], ["Si", 0.8333, 0.5, 0.1635], ["Si", 0.0, 0.8333, 0.1635], ["Si", 0.0, 0.3333, 0.1635], ["C", 1.0, 0.5, 0.177], ["C", 0.1667, 0.8333, 0.177], ["C", 0.0, 0.0, 0.177], ["C", 0.1667, 0.3333, 0.177], ["C", 0.3333, 0.6667, 0.177], ["C", 0.3333, 0.1667, 0.177], ["C", 0.5, 0.5, 0.177], ["C", 0.6667, 0.8333, 0.177], ["C", 0.5, 1.0, 0.177], ["C", 0.6667, 0.3333, 0.177], ["C", 0.8333, 0.6667, 0.177], ["C", 0.8333, 0.1667, 0.177], ["Si", 1.0, 0.5, 0.218], ["Si", 0.1667, 0.8333, 0.218], ["Si", 0.0, 0.0, 0.218], ["Si", 0.1667, 0.3333, 0.218], ["Si", 0.3333, 0.6667, 0.218], ["Si", 0.3333, 0.1667, 0.218], ["Si", 0.5, 0.5, 0.218], ["Si", 0.6667, 0.8333, 0.218], ["Si", 0.5, 1.0, 0.218], ["Si", 0.6667, 0.3333, 0.218], ["Si", 0.8333, 0.6667, 0.218], ["Si", 0.8333, 0.1667, 0.218], ["C", 0.1667, 0.6667, 0.2317], ["C", 0.3333, 0.0, 0.2317], ["C", 0.1667, 0.1667, 0.2317], ["C", 0.3333, 0.5, 0.2317], ["C", 0.5, 0.8333, 0.2317], ["C", 0.5, 0.3333, 0.2317], ["C", 0.6667, 0.6667, 0.2317], ["C", 0.8333, 0.0, 0.2317], ["C", 0.6667, 0.1667, 0.2317], ["C", 0.8333, 0.5, 0.2317], ["C", 0.0, 0.8333, 0.2317], ["C", 0.0, 0.3333, 0.2317], ["H", 0.1667, 0.6667, 0.2548], ["H", 0.3333, 0.0, 0.2548], ["H", 0.1667, 0.1667, 0.2548], ["H", 0.3333, 0.5, 0.2548], ["H", 0.5, 0.8333, 0.2548], ["H", 0.5, 0.3333, 0.2548], ["H", 0.6667, 0.6667, 0.2548], ["H", 0.8333, 0.0, 0.2548], ["H", 0.6667, 0.1667, 0.2548], ["H", 0.8333, 0.5, 0.2548], ["H", 0.0, 0.8333, 0.2548], ["H", 0.0, 0.3333, 0.2548], ["La", 0.8947, 0.3916, 0.8634], ["O", 0.0078, 0.498, 0.9647], ["La", 0.2269, 0.0117, 0.9331], ["O", 0.8368, 0.4973, 0.8218], ["O", 0.9644, 0.4699, 0.6274], ["O", 0.8413, 0.3758, 0.9123], ["La", 0.8669, 0.493, 0.7228], ["O", 0.0669, 0.6319, 0.876], ["O", 0.0326, 0.8264, 0.8063], ["O", 0.7199, 0.181, 0.7582], ["O", 0.3258, 0.8422, 0.6896], ["O", 0.986, 0.1265, 0.7297], ["O", 0.4608, 0.2942, 0.9032], ["O", 0.3485, 0.4391, 0.8539], ["O", 0.8953, 0.9688, 0.8545], ["La", 0.5201, 0.8132, 0.6627], ["O", 0.6738, 0.9475, 0.9066], ["O", 0.3925, 0.9636, 0.9086], ["O", 0.4734, 0.1717, 0.683], ["O", 0.6365, 0.3415, 0.6284], ["La", 0.3635, 0.479, 0.8015], ["O", 0.1718, 0.336, 0.9637], ["O", 0.9998, 0.0077, 0.6282], ["O", 0.0236, 0.0153, 0.9644], ["O", 0.0322, 0.4771, 0.7589], ["Sm", 0.2565, 0.5831, 0.8694], ["O", 0.457, 0.0413, 0.8062], ["La", 0.4232, 0.0148, 0.8599], ["O", 0.2514, 0.0029, 0.7489], ["O", 0.0961, 0.444, 0.8309], ["La", 0.1129, 0.2044, 0.8542], ["O", 0.1459, 0.2217, 0.8022], ["Sm", 0.612, 0.6133, 0.723], ["O", 0.0962, 0.3509, 0.8934], ["O", 0.8336, 0.6942, 0.9645], ["O", 0.1545, 0.8193, 0.9638], ["La", 0.557, 0.4219, 0.8607], ["Sm", 0.9937, 0.3243, 0.9373], ["Sm", 0.8098, 0.7705, 0.7923], ["O", 0.6579, 0.4699, 0.6991], ["O", 0.2184, 0.0477, 0.8521], ["Sm", 0.4697, 0.8299, 0.9345], ["O", 0.8209, 0.6384, 0.6263], ["O", 0.8053, 0.6589, 0.7531], ["O", 0.6903, 0.8348, 0.6295], ["O", 0.7665, 0.8281, 0.7032], ["O", 0.4686, 0.3253, 0.8082], ["O", 0.6027, 0.697, 0.8145], ["La", 0.9709, 0.2291, 0.7711], ["O", 0.4246, 0.5265, 0.7529], ["O", 0.8436, 0.1608, 0.6299], ["La", 0.2469, 0.0662, 0.7972], ["O", 0.1406, 0.8158, 0.63], ["O", 0.1177, 0.0228, 0.6812], ["La", 0.8834, 0.8005, 0.658], ["O", 0.0077, 0.8532, 0.9105], ["La", 0.0761, 0.6166, 0.8004], ["La", 0.4693, 0.3804, 0.6618], ["O", 0.4189, 0.7972, 0.8475], ["La", 0.1161, 0.612, 0.6608], ["Sm", 0.2993, 0.9996, 0.6567], ["La", 0.8294, 0.8972, 0.9345], ["La", 0.6036, 0.2082, 0.9295], ["La", 0.9865, 0.8058, 0.8609], ["O", 0.4239, 0.6479, 0.9028], ["La", 0.651, 0.2842, 0.799], ["O", 0.5197, 0.514, 0.9662], ["O", 0.3226, 0.6723, 0.6303], ["La", 0.5318, 0.8718, 0.7933], ["O", 0.6445, 0.8301, 0.9653], ["O", 0.954, 0.3956, 0.6881], ["O", 0.4336, 0.6005, 0.694], ["O", 0.6376, 0.2411, 0.8532], ["O", 0.1733, 0.3395, 0.6301], ["O", 0.4951, 0.0024, 0.6317], ["La", 0.7256, 0.2456, 0.6597], ["O", 0.4976, 0.0102, 0.9644], ["Sm", 0.7441, 0.9906, 0.7279], ["La", 0.0303, 0.1826, 0.6619], ["O", 0.3321, 0.6567, 0.964], ["La", 0.3753, 0.4349, 0.9309], ["La", 0.0355, 0.9166, 0.7244], ["La", 0.3013, 0.6291, 0.7328], ["O", 0.7338, 0.6513, 0.8778], ["O", 0.6579, 0.0457, 0.6914], ["O", 0.5036, 0.5275, 0.6271], ["O", 0.8283, 0.1556, 0.9629], ["O", 0.3092, 0.6732, 0.7848], ["O", 0.3538, 0.1945, 0.9647], ["La", 0.6394, 0.805, 0.8662], ["O", 0.5093, 0.8547, 0.7422], ["O", 0.6857, 0.3592, 0.9655], ["La", 0.4616, 0.0429, 0.7226], ["O", 0.792, 0.9509, 0.7759], ["La", 0.9427, 0.6209, 0.9323], ["O", 0.3288, 0.1779, 0.6289], ["O", 0.9937, 0.7029, 0.6966]]}, "structure_after_r2scan": {"lattice_angstrom": [[9.228, 5.328, 0.0], [-9.228, 5.328, 0.0], [0.0, 0.0, 46.194]], "sites_fractional": [["Si", 0.9893, 0.4907, 0.5923], ["Si", 0.1556, 0.8225, 0.5938], ["Si", 0.9993, 0.9993, 0.5924], ["Si", 0.1672, 0.336, 0.5937], ["Si", 0.3314, 0.6662, 0.5935], ["Si", 0.3311, 0.1699, 0.5937], ["Si", 0.4987, 0.5054, 0.5925], ["Si", 0.6734, 0.8321, 0.5933], ["Si", 0.5024, 0.9983, 0.595], ["Si", 0.6604, 0.3334, 0.5929], ["Si", 0.8249, 0.6562, 0.5911], ["Si", 0.8366, 0.1638, 0.5933], ["C", 0.1616, 0.6613, 0.5801], ["C", 0.33, 0.9966, 0.5824], ["C", 0.1655, 0.1675, 0.5798], ["C", 0.3309, 0.5009, 0.5795], ["C", 0.5019, 0.8326, 0.5809], ["C", 0.496, 0.3343, 0.5794], ["C", 0.6652, 0.6657, 0.5782], ["C", 0.834, 0.9992, 0.5789], ["C", 0.6669, 0.1662, 0.5811], ["C", 0.8278, 0.4938, 0.578], ["C", 0.9952, 0.8293, 0.5797], ["C", 0.9994, 0.3305, 0.5793], ["Si", 0.1657, 0.6655, 0.539], ["Si", 0.3326, 0.9991, 0.5398], ["Si", 0.1666, 0.1673, 0.5389], ["Si", 0.3326, 0.5001, 0.5388], ["Si", 0.5007, 0.8332, 0.5394], ["Si", 0.4992, 0.3337, 0.5387], ["Si", 0.6662, 0.6666, 0.5382], ["Si", 0.8334, 0.9999, 0.5385], ["Si", 0.667, 0.1665, 0.5394], ["Si", 0.8321, 0.4985, 0.538], ["Si", 0.9991, 0.8326, 0.5387], ["Si", 0.0, 0.3326, 0.5387], ["C", 0.1667, 0.5, 0.5252], ["C", 0.3333, 0.8333, 0.5252], ["C", 0.1667, 1.0, 0.5252], ["C", 0.3333, 0.3333, 0.5252], ["C", 0.5, 0.6667, 0.5252], ["C", 0.5, 0.1667, 0.5252], ["C", 0.6667, 0.5, 0.5252], ["C", 0.8333, 0.8333, 0.5252], ["C", 0.6667, 1.0, 0.5252], ["C", 0.8333, 0.3333, 0.5252], ["C", 0.0, 0.6667, 0.5252], ["C", 0.0, 0.1667, 0.5252], ["Si", 0.1667, 0.5, 0.4842], ["Si", 0.3333, 0.8333, 0.4842], ["Si", 0.1667, 1.0, 0.4842], ["Si", 0.3333, 0.3333, 0.4842], ["Si", 0.5, 0.6667, 0.4842], ["Si", 0.5, 0.1667, 0.4842], ["Si", 0.6667, 0.5, 0.4842], ["Si", 0.8333, 0.8333, 0.4842], ["Si", 0.6667, 1.0, 0.4842], ["Si", 0.8333, 0.3333, 0.4842], ["Si", 0.0, 0.6667, 0.4842], ["Si", 0.0, 0.1667, 0.4842], ["C", 0.1667, 0.6667, 0.4706], ["C", 0.3333, 0.0, 0.4706], ["C", 0.1667, 0.1667, 0.4706], ["C", 0.3333, 0.5, 0.4706], ["C", 0.5, 0.8333, 0.4706], ["C", 0.5, 0.3333, 0.4706], ["C", 0.6667, 0.6667, 0.4706], ["C", 0.8333, 0.0, 0.4706], ["C", 0.6667, 0.1667, 0.4706], ["C", 0.8333, 0.5, 0.4706], ["C", 0.0, 0.8333, 0.4706], ["C", 0.0, 0.3333, 0.4706], ["Si", 0.1667, 0.6667, 0.4297], ["Si", 0.3333, 0.0, 0.4297], ["Si", 0.1667, 0.1667, 0.4297], ["Si", 0.3333, 0.5, 0.4297], ["Si", 0.5, 0.8333, 0.4297], ["Si", 0.5, 0.3333, 0.4297], ["Si", 0.6667, 0.6667, 0.4297], ["Si", 0.8333, 0.0, 0.4297], ["Si", 0.6667, 0.1667, 0.4297], ["Si", 0.8333, 0.5, 0.4297], ["Si", 0.0, 0.8333, 0.4297], ["Si", 0.0, 0.3333, 0.4297], ["C", 1.0, 0.5, 0.4162], ["C", 0.1667, 0.8333, 0.4162], ["C", 0.0, 0.0, 0.4162], ["C", 0.1667, 0.3333, 0.4162], ["C", 0.3333, 0.6667, 0.4162], ["C", 0.3333, 0.1667, 0.4162], ["C", 0.5, 0.5, 0.4162], ["C", 0.6667, 0.8333, 0.4162], ["C", 0.5, 1.0, 0.4162], ["C", 0.6667, 0.3333, 0.4162], ["C", 0.8333, 0.6667, 0.4162], ["C", 0.8333, 0.1667, 0.4162], ["Si", 1.0, 0.5, 0.3752], ["Si", 0.1667, 0.8333, 0.3752], ["Si", 0.0, 0.0, 0.3752], ["Si", 0.1667, 0.3333, 0.3752], ["Si", 0.3333, 0.6667, 0.3752], ["Si", 0.3333, 0.1667, 0.3752], ["Si", 0.5, 0.5, 0.3752], ["Si", 0.6667, 0.8333, 0.3752], ["Si", 0.5, 1.0, 0.3752], ["Si", 0.6667, 0.3333, 0.3752], ["Si", 0.8333, 0.6667, 0.3752], ["Si", 0.8333, 0.1667, 0.3752], ["C", 0.1667, 0.6667, 0.3616], ["C", 0.3333, 0.0, 0.3616], ["C", 0.1667, 0.1667, 0.3616], ["C", 0.3333, 0.5, 0.3616], ["C", 0.5, 0.8333, 0.3616], ["C", 0.5, 0.3333, 0.3616], ["C", 0.6667, 0.6667, 0.3616], ["C", 0.8333, 0.0, 0.3616], ["C", 0.6667, 0.1667, 0.3616], ["C", 0.8333, 0.5, 0.3616], ["C", 0.0, 0.8333, 0.3616], ["C", 0.0, 0.3333, 0.3616], ["H", 0.1667, 0.6667, 0.3384], ["H", 0.3333, 0.0, 0.3384], ["H", 0.1667, 0.1667, 0.3384], ["H", 0.3333, 0.5, 0.3384], ["H", 0.5, 0.8333, 0.3384], ["H", 0.5, 0.3333, 0.3384], ["H", 0.6667, 0.6667, 0.3384], ["H", 0.8333, 0.0, 0.3384], ["H", 0.6667, 0.1667, 0.3384], ["H", 0.8333, 0.5, 0.3384], ["H", 0.0, 0.8333, 0.3384], ["H", 0.0, 0.3333, 0.3384], ["Si", 0.0018, 0.5034, 0.0002], ["Si", 0.1631, 0.8274, 0.0006], ["Si", 0.0122, 0.0061, 0.0009], ["Si", 0.1745, 0.3352, 0.0005], ["Si", 0.3297, 0.662, 1.0], ["Si", 0.3395, 0.1722, 1.0], ["Si", 0.5048, 0.5048, 0.0011], ["Si", 0.6621, 0.832, 0.0011], ["Si", 0.4976, 0.9984, 0.9996], ["Si", 0.6708, 0.3408, 0.9991], ["Si", 0.8329, 0.6764, 0.0013], ["Si", 0.8333, 0.1641, 0.9984], ["C", 0.1667, 0.6651, 0.0144], ["C", 0.332, 0.9998, 0.0128], ["C", 0.1734, 0.1711, 0.0145], ["C", 0.3362, 0.501, 0.0143], ["C", 0.497, 0.833, 0.0138], ["C", 0.5046, 0.3367, 0.0138], ["C", 0.6668, 0.6702, 0.0151], ["C", 0.8365, 0.0001, 0.0123], ["C", 0.6681, 0.1685, 0.0118], ["C", 0.8358, 0.5063, 0.013], ["C", 0.0026, 0.8364, 0.0145], ["C", 0.0014, 0.3331, 0.0119], ["Si", 0.1666, 0.6663, 0.0548], ["Si", 0.3328, 0.9998, 0.0541], ["Si", 0.1682, 0.1675, 0.0549], ["Si", 0.3338, 0.5001, 0.0547], ["Si", 0.4989, 0.8329, 0.0545], ["Si", 0.5007, 0.3337, 0.0545], ["Si", 0.6664, 0.6672, 0.0552], ["Si", 0.8339, 0.0, 0.0541], ["Si", 0.6669, 0.167, 0.0538], ["Si", 0.8337, 0.5012, 0.0543], ["Si", 0.0004, 0.8338, 0.0549], ["Si", 0.0001, 0.333, 0.0539], ["C", 0.1667, 0.5, 0.068], ["C", 0.3333, 0.8333, 0.068], ["C", 0.1667, 1.0, 0.068], ["C", 0.3333, 0.3333, 0.068], ["C", 0.5, 0.6667, 0.068], ["C", 0.5, 0.1667, 0.068], ["C", 0.6667, 0.5, 0.068], ["C", 0.8333, 0.8333, 0.068], ["C", 0.6667, 1.0, 0.068], ["C", 0.8333, 0.3333, 0.068], ["C", 0.0, 0.6667, 0.068], ["C", 0.0, 0.1667, 0.068], ["Si", 0.1667, 0.5, 0.109], ["Si", 0.3333, 0.8333, 0.109], ["Si", 0.1667, 1.0, 0.109], ["Si", 0.3333, 0.3333, 0.109], ["Si", 0.5, 0.6667, 0.109], ["Si", 0.5, 0.1667, 0.109], ["Si", 0.6667, 0.5, 0.109], ["Si", 0.8333, 0.8333, 0.109], ["Si", 0.6667, 1.0, 0.109], ["Si", 0.8333, 0.3333, 0.109], ["Si", 0.0, 0.6667, 0.109], ["Si", 0.0, 0.1667, 0.109], ["C", 0.1667, 0.6667, 0.1227], ["C", 0.3333, 0.0, 0.1227], ["C", 0.1667, 0.1667, 0.1227], ["C", 0.3333, 0.5, 0.1227], ["C", 0.5, 0.8333, 0.1227], ["C", 0.5, 0.3333, 0.1227], ["C", 0.6667, 0.6667, 0.1227], ["C", 0.8333, 0.0, 0.1227], ["C", 0.6667, 0.1667, 0.1227], ["C", 0.8333, 0.5, 0.1227], ["C", 0.0, 0.8333, 0.1227], ["C", 0.0, 0.3333, 0.1227], ["Si", 0.1667, 0.6667, 0.1635], ["Si", 0.3333, 0.0, 0.1635], ["Si", 0.1667, 0.1667, 0.1635], ["Si", 0.3333, 0.5, 0.1635], ["Si", 0.5, 0.8333, 0.1635], ["Si", 0.5, 0.3333, 0.1635], ["Si", 0.6667, 0.6667, 0.1635], ["Si", 0.8333, 0.0, 0.1635], ["Si", 0.6667, 0.1667, 0.1635], ["Si", 0.8333, 0.5, 0.1635], ["Si", 0.0, 0.8333, 0.1635], ["Si", 0.0, 0.3333, 0.1635], ["C", 1.0, 0.5, 0.177], ["C", 0.1667, 0.8333, 0.177], ["C", 0.0, 0.0, 0.177], ["C", 0.1667, 0.3333, 0.177], ["C", 0.3333, 0.6667, 0.177], ["C", 0.3333, 0.1667, 0.177], ["C", 0.5, 0.5, 0.177], ["C", 0.6667, 0.8333, 0.177], ["C", 0.5, 1.0, 0.177], ["C", 0.6667, 0.3333, 0.177], ["C", 0.8333, 0.6667, 0.177], ["C", 0.8333, 0.1667, 0.177], ["Si", 1.0, 0.5, 0.218], ["Si", 0.1667, 0.8333, 0.218], ["Si", 0.0, 0.0, 0.218], ["Si", 0.1667, 0.3333, 0.218], ["Si", 0.3333, 0.6667, 0.218], ["Si", 0.3333, 0.1667, 0.218], ["Si", 0.5, 0.5, 0.218], ["Si", 0.6667, 0.8333, 0.218], ["Si", 0.5, 1.0, 0.218], ["Si", 0.6667, 0.3333, 0.218], ["Si", 0.8333, 0.6667, 0.218], ["Si", 0.8333, 0.1667, 0.218], ["C", 0.1667, 0.6667, 0.2317], ["C", 0.3333, 0.0, 0.2317], ["C", 0.1667, 0.1667, 0.2317], ["C", 0.3333, 0.5, 0.2317], ["C", 0.5, 0.8333, 0.2317], ["C", 0.5, 0.3333, 0.2317], ["C", 0.6667, 0.6667, 0.2317], ["C", 0.8333, 0.0, 0.2317], ["C", 0.6667, 0.1667, 0.2317], ["C", 0.8333, 0.5, 0.2317], ["C", 0.0, 0.8333, 0.2317], ["C", 0.0, 0.3333, 0.2317], ["H", 0.1667, 0.6667, 0.2548], ["H", 0.3333, 0.0, 0.2548], ["H", 0.1667, 0.1667, 0.2548], ["H", 0.3333, 0.5, 0.2548], ["H", 0.5, 0.8333, 0.2548], ["H", 0.5, 0.3333, 0.2548], ["H", 0.6667, 0.6667, 0.2548], ["H", 0.8333, 0.0, 0.2548], ["H", 0.6667, 0.1667, 0.2548], ["H", 0.8333, 0.5, 0.2548], ["H", 0.0, 0.8333, 0.2548], ["H", 0.0, 0.3333, 0.2548], ["La", 0.9118, 0.3666, 0.863], ["O", 0.9989, 0.5036, 0.9643], ["La", 0.2328, 0.9821, 0.9345], ["O", 0.8527, 0.4593, 0.8201], ["O", 0.9642, 0.4704, 0.6272], ["O", 0.8475, 0.3654, 0.9112], ["La", 0.8916, 0.4683, 0.723], ["O", 0.1046, 0.612, 0.8661], ["O", 0.0704, 0.7905, 0.8089], ["O", 0.758, 0.1764, 0.7569], ["O", 0.3402, 0.8229, 0.689], ["O", 0.0113, 0.1079, 0.7322], ["O", 0.4826, 0.2611, 0.904], ["O", 0.3567, 0.387, 0.8523], ["O", 0.9028, 0.9094, 0.8461], ["La", 0.5283, 0.7913, 0.6614], ["O", 0.6866, 0.9301, 0.9037], ["O", 0.388, 0.9252, 0.908], ["O", 0.4842, 0.1584, 0.6841], ["O", 0.6408, 0.3318, 0.6283], ["La", 0.3904, 0.4347, 0.7996], ["O", 0.1873, 0.3332, 0.9648], ["O", 0.0041, 0.0015, 0.628], ["O", 0.0407, 0.0193, 0.9656], ["O", 0.0684, 0.4611, 0.7567], ["Sm", 0.283, 0.5468, 0.8672], ["O", 0.4811, 0.0012, 0.8069], ["La", 0.4485, 0.9797, 0.861], ["O", 0.2668, 0.9703, 0.7496], ["O", 0.082, 0.3691, 0.8275], ["La", 0.1213, 0.1665, 0.8514], ["O", 0.1699, 0.1791, 0.8012], ["Sm", 0.6427, 0.595, 0.7238], ["O", 0.1051, 0.3241, 0.8924], ["O", 0.8277, 0.7008, 0.9661], ["O", 0.1454, 0.806, 0.9654], ["La", 0.573, 0.3805, 0.8607], ["Sm", 0.0183, 0.3395, 0.9382], ["Sm", 0.8407, 0.7503, 0.7967], ["O", 0.6885, 0.4533, 0.6977], ["O", 0.2403, 0.02, 0.8532], ["Sm", 0.4691, 0.794, 0.9338], ["O", 0.8078, 0.6292, 0.6257], ["O", 0.8397, 0.6424, 0.7541], ["O", 0.6975, 0.8338, 0.6284], ["O", 0.7931, 0.8139, 0.7028], ["O", 0.4908, 0.2839, 0.8066], ["O", 0.6189, 0.6465, 0.8169], ["La", 0.0006, 0.211, 0.7725], ["O", 0.4399, 0.4891, 0.7519], ["O", 0.8503, 0.1588, 0.629], ["La", 0.2729, 0.0268, 0.7978], ["O", 0.1325, 0.8003, 0.6298], ["O", 0.1257, 0.0049, 0.6814], ["La", 0.9048, 0.7903, 0.6573], ["O", 0.0027, 0.8429, 0.9111], ["La", 0.0936, 0.5797, 0.8015], ["La", 0.4905, 0.38, 0.6612], ["O", 0.4637, 0.7728, 0.8486], ["La", 0.1257, 0.5918, 0.6599], ["Sm", 0.3098, 0.9908, 0.6548], ["La", 0.8474, 0.9163, 0.9376], ["La", 0.6218, 0.1788, 0.9306], ["La", 0.0223, 0.7824, 0.8626], ["O", 0.4431, 0.6061, 0.903], ["La", 0.6743, 0.2452, 0.7989], ["O", 0.5181, 0.5161, 0.9661], ["O", 0.3293, 0.6739, 0.6292], ["La", 0.5495, 0.8286, 0.7953], ["O", 0.6489, 0.8295, 0.9656], ["O", 0.9703, 0.3679, 0.6868], ["O", 0.4549, 0.5783, 0.6934], ["O", 0.6588, 0.2045, 0.8535], ["O", 0.1697, 0.3423, 0.6297], ["O", 0.5097, 0.9993, 0.631], ["La", 0.7277, 0.2302, 0.6595], ["O", 0.4901, 0.9923, 0.9639], ["Sm", 0.7635, 0.978, 0.7283], ["La", 0.0397, 0.1769, 0.6614], ["O", 0.3162, 0.646, 0.9651], ["La", 0.3846, 0.3873, 0.932], ["La", 0.0523, 0.8942, 0.7243], ["La", 0.3225, 0.5996, 0.7334], ["O", 0.7615, 0.5986, 0.8789], ["O", 0.6684, 0.0247, 0.6902], ["O", 0.4997, 0.5242, 0.6274], ["O", 0.8336, 0.1564, 0.9617], ["O", 0.3292, 0.6271, 0.7888], ["O", 0.352, 0.1832, 0.9643], ["La", 0.6686, 0.7653, 0.8681], ["O", 0.5234, 0.826, 0.7436], ["O", 0.6823, 0.3564, 0.9634], ["La", 0.4685, 0.0118, 0.7211], ["O", 0.8042, 0.9213, 0.7777], ["La", 0.8835, 0.5885, 0.9333], ["O", 0.331, 0.1806, 0.6295], ["O", 0.0127, 0.6795, 0.6963]]}, "definitions": "The barrier for holes is the channel's valence edge less the insulator's, and that for electrons is the insulator's conduction edge less the channel's. By our own rule, the glass's valence edge passes over one filled level for every 20 anions, which in oxides usually puts it 0.2 to 0.7 eV under the highest, and with nitrogen can put it further. Its conduction edge passes over up to as many empty levels that are spread over fewer than ten atoms.", "notes_on_the_results": {"caveats": ["Half or more of this design's stacks partly crystallised, so its mean barriers aren't those of a wholly amorphous insulator."]}, "run_times": ["r²SCAN and HSE06 on the channel's crystal in our DFT code (8 atoms): 8 s on 16 vCPUs (Intel Xeon).", "melt, quench and vibrations of the glass with PET-MAD, 6 runs (90 atoms): 1,674 to 1,742 s each on 4 vCPUs (AMD EPYC).", "r²SCAN relaxation of the glass in our DFT code, 6 runs (90 atoms): 443 to 1,576 s each on 16 vCPUs (AMD EPYC, Intel Xeon).", "levels of the glass in our DFT code, once with HSE06 and twice with dielectric-dependent PBE0, 6 runs (90 atoms): 306 to 807 s each on 16 vCPUs (AMD EPYC, Intel Xeon).", "melt and quench of the insulator on the channel with PET-MAD, 10 runs (265 atoms): 685 to 6,556 s each on 16 vCPUs (AMD EPYC, Intel Xeon).", "r²SCAN relaxation of the stack in our DFT code, 10 runs (361 atoms): 287 to 1,884 s each on 16 vCPUs (AMD EPYC, Intel Xeon)."]}